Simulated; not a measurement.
{"formula": "C14H18Cl2N2", "space_group": "C2", "property": "relaxed structure and formation energy", "method": {"name": "r²SCAN+rVV10", "program": "dft", "known_error": "On molecular and organic crystals with hydrogen in our tests, none with a Hubbard U, it put 14 formation energies 0.1 eV per atom below their measured enthalpies, and made volumes 5% too small, on average. Its competing phases and elements may have used any of our builds. Put on one zero, their energies agreed within 0.13 meV per atom in nine of ten, but about one magnetic run in fifty ended in another state."}, "notes": ["The hull is built from a list of measured and predicted phases of these elements, in the same method. Most of those were relaxed by a learned potential and then loosely by DFT, which in a few left the potential's cell as it was.", "The formation energy leaves out zero-point energy, which matters with so much hydrogen, and in our tests those of compounds rich in N–H bonds lay 0.06 to 0.19 eV per atom below their measured enthalpies.", "The cohesive energy is relative to free atoms, and not to free molecules.", "An organic compound can lie far above the hull and still keep, since its bonds change only over high barriers.", "The groups are judged by their atoms' distances, and leave out bonds to metals.", "A label such as C1 counts that element's sites, in the structure's order.", "The formation energy is relative to graphite, H₂ molecules, N₂ molecules and Cl₂ molecules.", "Our list of phases has no other structure of this formula, so none was compared.", "In a crystal of molecules, the gap in r²SCAN+rVV10 was typically 35 to 45% narrower than by G₀W₀ in our tests."], "structure": {"cell": {"a": 23.865, "b": 6.107, "c": 4.735, "beta": 101.58}, "sites": [["C", "4c", 0.0299, 0, 0.4765], ["C", "4c", 0.047, 0.8284, 0.3178], ["C", "4c", 0.0566, 0.3416, 0.7817], ["C", "4c", 0.0702, 0.1608, 0.5926], ["C", "4c", 0.1018, 0.8166, 0.2619], ["C", "4c", 0.1254, 0.1489, 0.5366], ["C", "4c", 0.1402, 0.9801, 0.3707], ["H", "4c", 0.0109, 0.3544, 0.7734], ["H", "4c", 0.0162, 0.7024, 0.2355], ["H", "4c", 0.0777, 0.3112, 1.0058], ["H", "4c", 0.0726, 0.4981, 0.719], ["H", "4c", 0.1148, 0.6832, 0.1388], ["H", "4c", 0.1566, 0.2734, 0.624], ["H", "4c", 0.2042, 0.8397, 0.1913], ["H", "4c", 0.2054, 0.1172, 0.1983], ["H", "4c", 0.2288, 0.974, 0.5003], ["N", "4c", 0.1975, 0.9767, 0.3082], ["Cl", "4c", 0.2131, 0.4715, 0.1205]], "relaxed_in": "r²SCAN+rVV10", "before_relaxation": {"source": "a measured one from the Crystallography Open Database", "space_group": "C2", "cell": {"a": 23.811, "b": 6.167, "c": 4.904, "beta": 100.84}, "sites": [["C", "4c", 0.0303, 0, 0.4751], ["C", "4c", 0.0467, 0.8365, 0.3129], ["C", "4c", 0.0578, 0.335, 0.7827], ["C", "4c", 0.0711, 0.1586, 0.5912], ["C", "4c", 0.1017, 0.8258, 0.2563], ["C", "4c", 0.1263, 0.1467, 0.5344], ["C", "4c", 0.1407, 0.9828, 0.3673], ["H", "4c", 0.0162, 0.3514, 0.7613], ["H", "4c", 0.0197, 0.7286, 0.2384], ["H", "4c", 0.0739, 0.2962, 0.9753], ["H", "4c", 0.0746, 0.472, 0.7359], ["H", "4c", 0.1122, 0.713, 0.1438], ["H", "4c", 0.154, 0.2515, 0.6107], ["H", "4c", 0.2019, 0.8663, 0.1897], ["H", "4c", 0.2055, 0.1057, 0.2222], ["H", "4c", 0.2246, 0.9629, 0.4661], ["N", "4c", 0.1987, 0.979, 0.3054], ["Cl", "4c", 0.2147, 0.4734, 0.1323]]}}, "values": {"formation_energy_eV_per_atom": -0.194, "energy_above_hull_meV_per_atom": 131, "cohesive_energy_eV_per_atom": 4.7, "band_gap_eV": 4.06, "gap_is_direct": false, "least_direct_gap_eV": 4.26, "density_g_per_cm3": 1.4, "volume_Å3_per_atom": 9.39, "magnetic_order": "none", "covalent_groups_of_non_metals_per_formula_unit": {"C14H18N2": 1}, "dimensions_of_bonding": 0, "is_polar": true, "nearest_neighbours_Å": {"H–N": 1.03, "C–H": 1.08, "C–C": 1.38, "H–Cl": 2.04}, "neighbours": {"C1 and C4": "3 C at 1.40 to 1.50 Å", "C2, C5 and C6": "1 H at 1.08 to 1.09 Å and 2 C at 1.38 to 1.40 Å (C–C–C 118 to 122°)", "C3": "3 H at 1.09 Å and 1 C at 1.50 Å", "C7": "2 C at 1.38 Å and 1 N at 1.46 Å", "H1, H2, H3, H4, H5 and H6": "1 C at 1.08 to 1.09 Å", "H7": "1 N at 1.03 Å, facing 1 Cl at 2.29 Å (N–H···Cl 154°)", "H8 and H9": "1 N at 1.04 to 1.05 Å, facing 1 Cl at 2.04 to 2.21 Å (N–H···Cl 157 to 178°)", "N": "3 H (1 at 1.03, 1 at 1.04 and 1 at 1.05 Å) and 1 C at 1.46 Å", "Cl": "1 H at 2.04 Å"}, "lowest_mixture_of_other_formulas": [{"formula": "CH4", "space_group": "I-43m", "share_of_atoms": 0.347, "formation_energy_eV_per_atom": -0.258, "structure_is_from": "the Materials Project"}, {"formula": "NH4Cl", "space_group": "P-43m", "share_of_atoms": 0.333, "formation_energy_eV_per_atom": -0.706, "structure_is_from": "the Materials Project"}, {"formula": "C", "share_of_atoms": 0.319}], "energy_above_that_mixture_meV_per_atom": 131}, "measured": ["Measured at 100 K: a = 23.811 Å, b = 6.167 Å, c = 4.904 Å and β = 100.84° (CrystEngComm, 2007; COD 7202803). The relaxed volume is 4.4% smaller. In the measured cell, the relaxed fractional coordinates put every atom but H within 0.07 Å of its measured place, and every H within 0.20 Å. A measured place of H is often rough, above all where it was found with X-rays, which hardly see H and put it too near the atom that it is bonded to.", "Measured: volume 9.82 Å³/atom (100 K, diffraction)."], "notes_on_the_results": {"notes": ["DFT reaches this structure both by itself and after a learned potential has taken the relaxation's first steps. No distortion of lower symmetry was looked for, except any that an order of spins or orbitals brings, so the crystal may be unstable against one.", "The strongest bonds, judged by their lengths, form separate C₁₄H₁₈N₂ groups and single Cl atoms, and the shortest contact between those is H–Cl at 2.04 Å. Between atoms other than H it is N–Cl at 3.09 Å.", "No moments survive from a start with parallel spins.", "The band gap is indirect, from the zone-boundary point k = (0, 0, 0.5) to the zone-boundary point k = (0.5, 0.5, 0). The least direct gap lies at the zone-boundary point k = (0.5, 0.5, 0). Here k is in the reciprocal axes of the conventional cell."]}, "run_times": {"relaxation_and_ground_state": ["The learned potential PET-MAD, first guess at the structure, which DFT may not use (36 atoms): 21 s on 4 vCPUs (Intel Xeon).", "r²SCAN+rVV10 single point, 2 runs (36 atoms, 25 k-points, spin-polarised): 5 s each on 16 vCPUs (AMD EPYC).", "r²SCAN+rVV10 relaxation, 5 runs (36 atoms): from 8 s (20 k-points, 5 steps) to 29 s (25 k-points, 12 steps) on 16 vCPUs, summing to 68 s.", "r²SCAN+rVV10 single point with band energies, 2 runs (36 atoms, 25 k-points): 6 s (bands at 22 k-points) and 18 s (bands at 64 k-points) on 16 vCPUs.", "Together these used 29 vCPU-minutes."]}}